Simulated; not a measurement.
{"formula": "NaLi2Bi", "space_group": "Fm-3m", "property": "spin–orbit splittings at the band edges", "method": {"name": "r²SCAN with spin–orbit coupling", "program": "dft", "known_error": "In our tests on 11 semiconductors with no atom heavier than tellurium, r²SCAN's split-off energies were typically 5% under the measured ones (in Carrier and Wei, arXiv:cond-mat/0403409), while its gaps are usually too narrow, and its spin splittings have had only one test against measurement (Sakano et al., arXiv:1205.3005)."}, "notes": ["The bands, and so the gap, were made self-consistent with spin–orbit coupling, with no atom moved.", "The crystal has an inversion, which with time reversal keeps every level twofold, so no band's spins are split.", "The remaining notes are on the crystal's structure and ground state.", "The ground state's two gaps alone don't show whether spin–orbit coupling has inverted the bands.", "Without spin–orbit coupling, the gap in r²SCAN of a compound of Pb, Bi or Po can be far wider than the real one, as it is in PbTe and Bi₂Te₃.", "With spin–orbit coupling a gap in r²SCAN is usually too narrow, unless the bands are inverted, so it needn't be nearer the real one than the gap without."], "caution": "Some of these results are doubtful; see the notes after them.", "structure": {"cell": {"a": 6.958}, "sites": [["Na", "4a", 0, 0, 0], ["Li", "8c", 0.25, 0.25, 0.25], ["Bi", "4b", 0.5, 0.5, 0.5]], "relaxed_in": "r²SCAN", "starting_structure": "a calculated one from the Materials Project"}, "values": {"r²SCAN_gap_without_the_coupling_eV": 0.86, "r²SCAN_gap_with_the_coupling_eV": 0.28, "valence_top_at": "Γ", "conduction_bottom_at": "X", "valence_split_off_energy_eV": 1.99, "valence_spin_splitting_meV": 0, "valence_spin_splitting_coefficient_α_eV_Å": 0, "conduction_spin_splitting_meV": 0, "conduction_spin_splitting_coefficient_α_eV_Å": 0}, "ground_state": {"method": "r²SCAN", "program": "dft", "energy_above_hull_meV_per_atom": 0, "magnetic_order": "none"}, "notes_on_the_results": {"notes": ["In so narrow a gap the coupling may have inverted the bands, which this calculation doesn't check.", "Without the coupling, the valence edge at Γ is a threefold level. With it, the edge there is fourfold, counting spins, and a twofold level lies 1.99 eV lower, which is the split-off energy.", "Without the coupling, the conduction edge isn't a threefold level that lies clear of the other bands, so it gets no split-off energy."]}, "run_times": {"this_property": ["r²SCAN+SOC single point with band energies (4 atoms, 6×6×6 k-mesh, with a search for the band edges over many further k-points): 8 s on 4 vCPUs (Intel Xeon)."]}}